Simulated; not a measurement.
{"formula": "Sc2SbAs", "space_group": "P6_3/mmc", "property": "relaxed structure and formation energy", "method": {"name": "r²SCAN", "program": "dft", "known_error": "On compounds other than oxides and halides in our tests, it missed measured formation enthalpies by 0.06 eV per atom and volumes by 1.6% on average. Its competing phases and elements may have used any of our builds. Put on one zero, their energies agreed within 0.13 meV per atom in nine of ten, but about one magnetic run in fifty ended in another state."}, "notes": ["A learned potential took the relaxation's first steps, and DFT finished it. No distortion of lower symmetry was looked for, except any that an order of spins or orbitals brings, so the crystal may be unstable against one.", "The values with spin–orbit coupling rest on a further run, with no atom moved. All the others leave it out.", "The hull is built from a list of measured and predicted phases of these elements, in the same method. Most of those were relaxed by a learned potential and then loosely by DFT, which in a few left the potential's cell as it was.", "In our tests the cohesive energies of 22 transition metals missed by 0.4 eV per atom on average, and a compound carries its elements' errors in proportion.", "The states at the Fermi level are averaged over about 0.1 eV.", "Our list of phases has no other structure of this formula, so none was compared."], "structure": {"cell": {"a": 3.996, "c": 13.322}, "sites": [["Sc", "4f", "1/3", "2/3", 0.6133], ["Sb", "2c", "1/3", "2/3", 0.25], ["As", "2a", 0, 0, 0]], "relaxed_in": "r²SCAN", "before_relaxation": {"source": "a calculated one from the Alexandria database", "space_group": "P6_3/mmc", "cell": {"a": 3.995, "c": 13.382}, "sites": [["Sc", "4f", "1/3", "2/3", 0.6127], ["Sb", "2c", "1/3", "2/3", 0.25], ["As", "2a", 0, 0, 0]]}}, "values": {"formation_energy_eV_per_atom": -1.347, "energy_above_hull_meV_per_atom": 9, "cohesive_energy_eV_per_atom": 4.72, "band_gap_eV": 0.0, "states_at_fermi_level_per_eV_per_atom": 0.18, "unenhanced_sommerfeld_coefficient_mJ_per_K2_per_mol_of_atoms": 0.42, "density_g_per_cm3": 5.17, "volume_Å3_per_atom": 23.03, "magnetic_order": "none", "formation_energy_with_spin_orbit_eV_per_atom": -1.349, "band_gap_with_spin_orbit_eV": 0.0, "states_at_fermi_level_with_spin_orbit_per_eV_per_atom": 0.18, "dimensions_of_bonding": 3, "is_polar": false, "nearest_neighbours_Å": {"Sc–As": 2.76, "Sc–Sb": 2.94}, "neighbours": {"Sc": "3 As at 2.76 Å, 3 Sb at 2.94 Å and 1 Sc at 3.64 Å", "Sb": "6 Sc at 2.94 Å [trigonal prism]", "As": "6 Sc at 2.76 Å [AsSc₆ octahedron]"}, "shortest_distances_of_other_pairs_Å": {"Sb–Sb": 4.0}, "lowest_mixture_of_other_formulas": [{"formula": "ScAs", "space_group": "Fm-3m", "share_of_atoms": 0.5, "formation_energy_eV_per_atom": -1.593, "structure_is_from": "the Materials Project"}, {"formula": "ScSb", "space_group": "Fm-3m", "share_of_atoms": 0.5, "formation_energy_eV_per_atom": -1.121, "structure_is_from": "the Materials Project"}], "energy_above_that_mixture_meV_per_atom": 9}, "notes_on_the_results": {"notes": ["Through its 3 As, Sc shares edges with 3 Sc, and corners with 9 Sc (Sc–As–Sc 93 to 180°). That count leaves out Sb.", "The formation energy is relative to hcp Sc (ferromagnetic in r²SCAN, unlike the real metal; the moments lower that metal by about 40 meV per Sc atom), rhombohedral Sb and black As (not its usual form).", "The relaxed crystal is itself among the listed phases, one from Alexandria.", "No lower state came from starting with parallel spins.", "Its electrons could fill whole bands, but these overlap the next by at least 1.35 eV."]}, "run_times": {"relaxation_and_ground_state": ["The learned potential PET-MAD, first guess at the structure, which DFT may not use (8 atoms): 11 s on 4 vCPUs (AMD EPYC).", "r²SCAN single point, 5 runs (8 atoms): from 5 s (72 k-points, spin-polarised) to 11 s (243 k-points, spin-polarised, light settings) on 4 vCPUs, summing to 44 s.", "r²SCAN relaxation (8 atoms, 300 k-points, 4 steps): 12 s on 4 vCPUs (AMD EPYC).", "r²SCAN single point with band energies (8 atoms, 300 k-points, bands at 123 k-points): 17 s on 4 vCPUs (AMD EPYC).", "r²SCAN single point with density of states (8 atoms, 192 k-points, 1,536-point k-mesh for the density of states): 16 s on 4 vCPUs (AMD EPYC).", "r²SCAN+SOC single point with density of states (8 atoms, 192 k-points, 1,536-point k-mesh for the density of states): 20 s on 16 vCPUs (AMD EPYC).", "Together these used 12 vCPU-minutes."]}}